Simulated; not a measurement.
{"material": "Mo₃Ge on O-terminated diamond(110)", "family": "contacts to diamond", "design": {"semiconductor": "diamond", "face": "(110)", "contact": "Mo3Ge", "termination": "O"}, "name": "Mo₃Ge on O-terminated diamond(110)", "semiconductor": "diamond", "semiconductor_face": "(110)", "contact": "Mo3Ge", "contact_structure": "A15", "contact_space_group": "Pm-3n", "spin": "none, so any magnetic order is left out", "terminating_element": "O", "segregated_element": null, "method": "Periodic cells of alternating semiconductor and contact, each with two interfaces and its own orientation of the contact, which takes the strain. The learned potential PET-MAD chose each cell's endings and arrangement. Our DFT code then relaxed all but the semiconductor's middle in r²SCAN (PAW, 480 eV). A barrier joins r²SCAN's Fermi level to the bulk's HSE06 band edges through the electrostatic potential in that middle, with spin–orbit coupling in the valence edge. It and the interface energy are means of the cell's two interfaces. The interface energy is against the bulk semiconductor and the strained contact, whose strain energy is the learned potential's, at the chemical potentials given, which are in the middle of any range that is left free, and against the pure element for any added atoms. That with no reservoir has each cell at the potentials that favour it least, of those that the two crystals allow. A relaxation has settled once its forces are under 0.12 eV/Å and the next step promises under 0.03 eV, or once they are under 0.35 eV/Å and two steps have gained under 0.03 eV.", "check_against_measurements": {"summary": "This method failed its comparison with measurements on such contacts. Against published hole barriers of 38 contacts on bare or terminated diamond, it was 0.62 eV off (root mean square), and 0.31 eV too high on average. The difference between two contacts or terminations was 0.66 eV off, which ties with the 0.67 eV of predicting none. Compounds and interface energies are unchecked. That comparison came before terminated faces were made to keep their order, and a rerun of most of those cases was no better. The calculated gap is 5.30 eV, against a measured 5.47 (as quoted by Baumann and Nemanich, Journal of Applied Physics 83, 2072, 1998). So these values are this method's, and aren't known to be a real contact's.", "properties": {}}, "notes": ["with one cell, the barrier is that of the arrangement found, and another search could give a different one", "the interface energy includes the added atoms' binding, against their own gas or crystal, so it can be negative", "every interface is clean and at 0 K; the search lets the outer 3 to 4 Å of each crystal mix, which for a reactive metal can take up most or all of the contact, as that may be only 11 Å thick", "the search is short and can miss the lowest arrangement, and the barriers have no image lowering or band bending", "the k-mesh is shifted to leave out the zone's centre, so states at a band's very edge aren't sampled; a negative barrier means that the Fermi level lies in the band, and its size is rough", "VASP supplied the band edges' small steps from the k-mesh to the true extrema, and the spin–orbit shift", "each face has one terminating atom for each of its outer atoms, and the search favoured arrangements that keep that layer on it under the contact"], "electron_barrier_eV": 3.29, "hole_barrier_eV": 2.01, "hse06_band_gap_eV": 5.3, "interface_energy_J_per_m2": -1.07, "interface_energy_with_no_reservoir_J_per_m2": -1.02, "values_are": "means over the cells", "cells_without_a_result": 0, "barrier_standard_error_eV": 0.52, "barrier_standard_error_is": "from the 0.52 eV by which such a contact's cells usually scatter", "chemical_potentials_against_the_elements_eV": {"C": 0.0, "Mo": -0.11, "Ge": -0.32}, "cells": [{"contact_face": "(110)", "contact_strains_percent": [2.1, 2.1], "area_angstrom2": 35.9, "formula": "C128Ge8Mo26O16", "electron_barrier_eV": 3.29, "hole_barrier_eV": 2.01, "interface_energy_J_per_m2": -1.07, "k_mesh": [6, 4, 1], "largest_force_eV_per_angstrom": 0.175, "relaxation_settled": true, "thickest_mixed_layer_angstrom": 0.0, "contact_atoms": 34, "contact_atoms_over_3.6_angstrom_from_the_semiconductors": 26, "structure_from_the_learned_potential": {"lattice_angstrom": [[5.035, 0.0, 0.0], [0.0, 7.121, 0.0], [-2.521, 0.561, 37.165]], "species": ["Mo", "Mo", "Ge", "Ge", "Mo", "Mo", "Mo", "Mo", "O", "O", "O", "O", "O", "O", "O", "O", "C", "C", "C", "C", "C", "C", "C", "C", "C", "C", "C", "C", "C", "C", "C", "C", "C", "C", "C", "C", "C", "C", "C", "C", "C", "C", "C", "C", "C", "C", "C", "C", "C", "C", "C", "C", "C", "C", "C", "C", "C", "C", "C", "C", "C", "C", "C", "C", "C", "C", "C", "C", "C", "C", "C", "C", "C", "C", "C", "C", "C", "C", "C", "C", "C", "C", "C", "C", "C", "C", "C", "C", "C", "C", "C", "C", "C", "C", "C", "C", "C", "C", "C", "C", "C", "C", "C", "C", "C", "C", "C", "C", "C", "C", "C", "C", "C", "C", "C", "C", "C", "C", "C", "C", "C", "C", "C", "C", "C", "C", "C", "C", "C", "C", "C", "C", "C", "C", "C", "C", "C", "C", "C", "C", "C", "C", "C", "C", "O", "O", "O", "O", "O", "O", "O", "O", "Mo", "Mo", "Mo", "Mo", "Ge", "Ge", "Mo", "Mo", "Mo", "Mo", "Mo", "Mo", "Ge", "Ge", "Mo", "Mo", "Mo", "Mo", "Mo", "Mo", "Ge", "Ge", "Mo", "Mo", "Mo", "Mo"], "cartesian_positions_angstrom": [[1.253, 0.112, -14.292], [3.771, 2.015, -14.288], [3.772, 6.318, -13.504], [1.256, 2.917, -13.48], [1.258, 5.375, -12.263], [3.783, 3.815, -12.251], [5.034, 1.042, -11.904], [2.52, 1.045, -11.903], [0.016, 6.382, -10.982], [2.498, 6.387, -10.978], [2.527, 2.787, -10.923], [5.03, 2.784, -10.921], [1.254, 4.515, -10.486], [3.78, 4.562, -10.479], [1.259, 0.963, -10.36], [3.777, 0.902, -10.341], [2.507, 6.165, -9.487], [0.005, 6.165, -9.49], [2.531, 2.612, -9.456], [5.024, 2.616, -9.456], [3.775, 5.332, -9.411], [1.256, 5.316, -9.402], [1.258, 1.804, -9.316], [3.779, 1.776, -9.31], [2.524, 3.579, -8.217], [5.03, 3.582, -8.22], [2.514, 0.011, -8.206], [5.043, 0.011, -8.208], [3.776, 4.453, -8.167], [1.261, 4.441, -8.171], [1.261, 0.89, -8.127], [3.777, 0.876, -8.125], [0.003, 6.222, -6.939], [2.524, 2.665, -6.929], [2.518, 6.216, -6.938], [3.781, 5.333, -6.918], [1.256, 5.332, -6.923], [0.0, 2.662, -6.934], [1.265, 1.776, -6.894], [3.777, 1.767, -6.895], [2.512, 3.559, -5.671], [5.039, 3.561, -5.675], [3.774, 4.445, -5.661], [5.037, 7.117, -5.668], [1.259, 4.456, -5.662], [2.516, -0.006, -5.668], [1.26, 0.889, -5.647], [3.776, 0.884, -5.65], [2.519, 2.669, -4.406], [2.515, 6.228, -4.406], [5.03, 2.673, -4.409], [1.257, 5.342, -4.403], [1.255, 1.783, -4.399], [3.772, 5.338, -4.407], [5.032, 6.227, -4.407], [3.777, 1.775, -4.403], [0.0, 0.0, -3.147], [3.777, 4.451, -3.147], [0.0, 3.561, -3.147], [3.777, 0.89, -3.147], [2.518, 0.0, -3.147], [1.259, 4.451, -3.147], [2.518, 3.561, -3.147], [1.259, 0.89, -3.147], [1.259, 1.78, -1.888], [0.0, 6.231, -1.888], [1.259, 5.341, -1.888], [0.0, 2.67, -1.888], [3.777, 1.78, -1.888], [2.518, 6.231, -1.888], [3.777, 5.341, -1.888], [2.518, 2.67, -1.888], [2.518, 3.561, -0.629], [1.259, 0.89, -0.629], [2.518, 0.0, -0.629], [1.259, 4.451, -0.629], [0.0, 3.561, -0.629], [3.777, 0.89, -0.629], [0.0, 0.0, -0.629], [3.777, 4.451, -0.629], [3.777, 5.341, 0.629], [2.518, 2.67, 0.629], [3.777, 1.78, 0.629], [2.518, 6.231, 0.629], [1.259, 5.341, 0.629], [0.0, 2.67, 0.629], [1.259, 1.78, 0.629], [0.0, 6.231, 0.629], [0.0, 0.0, 1.888], [3.777, 4.451, 1.888], [0.0, 3.561, 1.888], [3.777, 0.89, 1.888], [2.518, 0.0, 1.888], [1.259, 4.451, 1.888], [2.518, 3.561, 1.888], [1.259, 0.89, 1.888], [1.259, 1.78, 3.147], [0.0, 6.231, 3.147], [1.259, 5.341, 3.147], [0.0, 2.67, 3.147], [3.777, 1.78, 3.147], [2.518, 6.231, 3.147], [3.777, 5.341, 3.147], [2.518, 2.67, 3.147], [3.776, 0.893, 4.401], [1.257, 0.89, 4.399], [2.516, 0.002, 4.407], [2.52, 3.568, 4.403], [5.032, 3.559, 4.413], [1.256, 4.449, 4.405], [5.033, 0.0, 4.406], [3.779, 4.457, 4.408], [1.258, 1.78, 5.649], [3.775, 1.783, 5.652], [0.0, 2.668, 5.671], [2.516, 2.674, 5.663], [2.516, 6.232, 5.671], [5.037, 6.218, 5.664], [3.77, 5.339, 5.672], [1.264, 5.334, 5.663], [3.78, 0.889, 6.892], [1.256, 0.891, 6.89], [5.036, 7.118, 6.922], [3.773, 4.454, 6.929], [1.254, 4.448, 6.918], [2.518, 7.126, 6.93], [2.516, 3.571, 6.932], [5.028, 3.567, 6.938], [3.774, 1.783, 8.12], [1.26, 1.798, 8.112], [1.256, 5.335, 8.164], [3.773, 5.356, 8.17], [2.523, 2.663, 8.204], [5.029, 2.654, 8.206], [0.007, 6.209, 8.215], [2.506, 6.209, 8.218], [1.262, 0.896, 9.295], [3.778, 0.865, 9.304], [3.776, 4.476, 9.395], [1.259, 4.45, 9.403], [0.015, 0.063, 9.448], [2.506, 0.061, 9.45], [5.021, 3.627, 9.48], [2.528, 3.627, 9.487], [1.262, 1.77, 10.328], [3.781, 1.706, 10.348], [1.259, 5.221, 10.475], [3.769, 5.278, 10.48], [0.011, 7.006, 10.915], [2.514, 7.003, 10.917], [5.02, 3.406, 10.975], [2.534, 3.407, 10.978], [0.005, 1.626, 11.892], [2.516, 1.623, 11.893], [1.264, 5.973, 12.243], [3.776, 4.418, 12.258], [3.774, 6.884, 13.475], [1.255, 3.482, 13.496], [1.254, 0.663, 14.287], [3.771, 2.563, 14.29], [5.026, 5.182, 15.148], [2.512, 5.181, 15.148], [1.254, 2.47, 15.994], [3.772, 0.766, 15.99], [1.256, 6.955, 16.866], [3.773, 3.405, 16.865], [3.772, 6.061, 17.718], [1.254, 4.297, 17.714], [5.025, 1.618, 18.58], [2.51, 1.618, 18.58], [1.253, 6.064, 19.446], [3.772, 4.295, 19.446], [1.255, 3.406, 20.295], [3.771, 6.954, 20.298], [3.771, 2.471, 21.173], [1.252, 0.771, 21.166], [5.025, 5.178, 22.011], [2.51, 5.179, 22.012]]}, "structure_relaxed_in_r2scan": {"lattice_angstrom": [[5.035, 0.0, 0.0], [0.0, 7.121, 0.0], [-2.511, 0.604, 37.17]], "species": ["Mo", "Mo", "Ge", "Ge", "Mo", "Mo", "Mo", "Mo", "O", "O", "O", "O", "O", "O", "O", "O", "C", "C", "C", "C", "C", "C", "C", "C", "C", "C", "C", "C", "C", "C", "C", "C", "C", "C", "C", "C", "C", "C", "C", "C", "C", "C", "C", "C", "C", "C", "C", "C", "C", "C", "C", "C", "C", "C", "C", "C", "C", "C", "C", "C", "C", "C", "C", "C", "C", "C", "C", "C", "C", "C", "C", "C", "C", "C", "C", "C", "C", "C", "C", "C", "C", "C", "C", "C", "C", "C", "C", "C", "C", "C", "C", "C", "C", "C", "C", "C", "C", "C", "C", "C", "C", "C", "C", "C", "C", "C", "C", "C", "C", "C", "C", "C", "C", "C", "C", "C", "C", "C", "C", "C", "C", "C", "C", "C", "C", "C", "C", "C", "C", "C", "C", "C", "C", "C", "C", "C", "C", "C", "C", "C", "C", "C", "C", "C", "O", "O", "O", "O", "O", "O", "O", "O", "Mo", "Mo", "Mo", "Mo", "Ge", "Ge", "Mo", "Mo", "Mo", "Mo", "Mo", "Mo", "Ge", "Ge", "Mo", "Mo", "Mo", "Mo", "Mo", "Mo", "Ge", "Ge", "Mo", "Mo", "Mo", "Mo"], "cartesian_positions_angstrom": [[1.259, 0.044, -14.289], [3.777, 2.025, -14.261], [3.777, 6.282, -13.507], [1.259, 2.889, -13.493], [1.26, 5.311, -12.268], [3.778, 3.874, -12.282], [5.031, 1.005, -11.887], [2.523, 1.006, -11.887], [0.022, 6.357, -10.967], [2.497, 6.36, -10.969], [2.537, 2.756, -10.965], [5.018, 2.754, -10.966], [1.26, 4.481, -10.46], [3.776, 4.488, -10.421], [1.259, 0.954, -10.348], [3.777, 0.889, -10.33], [2.51, 6.159, -9.495], [0.01, 6.157, -9.493], [2.538, 2.62, -9.462], [5.02, 2.62, -9.463], [3.778, 5.323, -9.404], [1.26, 5.302, -9.397], [1.261, 1.815, -9.326], [3.779, 1.777, -9.316], [2.527, 3.582, -8.217], [5.03, 3.584, -8.218], [2.514, 0.012, -8.221], [5.046, 0.012, -8.221], [3.777, 4.459, -8.156], [1.261, 4.44, -8.164], [1.262, 0.897, -8.134], [3.78, 0.879, -8.128], [0.004, 6.224, -6.942], [2.522, 2.661, -6.935], [2.516, 6.222, -6.944], [3.778, 5.34, -6.917], [1.259, 5.335, -6.924], [-0.002, 2.661, -6.935], [1.261, 1.776, -6.899], [3.777, 1.769, -6.898], [2.516, 3.561, -5.673], [5.035, 3.563, -5.673], [3.776, 4.45, -5.662], [5.036, 7.121, -5.672], [1.258, 4.452, -5.664], [2.518, -0.001, -5.674], [1.259, 0.889, -5.653], [3.777, 0.888, -5.653], [2.517, 2.668, -4.407], [2.518, 6.231, -4.41], [5.037, 2.669, -4.409], [1.258, 5.341, -4.407], [1.258, 1.778, -4.401], [3.776, 5.34, -4.407], [5.035, 6.231, -4.409], [3.778, 1.778, -4.402], [0.0, 0.0, -3.147], [3.777, 4.451, -3.147], [0.0, 3.561, -3.147], [3.777, 0.89, -3.147], [2.518, 0.0, -3.147], [1.259, 4.451, -3.147], [2.518, 3.561, -3.147], [1.259, 0.89, -3.147], [1.259, 1.78, -1.888], [0.0, 6.231, -1.888], [1.259, 5.341, -1.888], [0.0, 2.67, -1.888], [3.777, 1.78, -1.888], [2.518, 6.231, -1.888], [3.777, 5.341, -1.888], [2.518, 2.67, -1.888], [2.518, 3.561, -0.629], [1.259, 0.89, -0.629], [2.518, 0.0, -0.629], [1.259, 4.451, -0.629], [0.0, 3.561, -0.629], [3.777, 0.89, -0.629], [0.0, 0.0, -0.629], [3.777, 4.451, -0.629], [3.777, 5.341, 0.629], [2.518, 2.67, 0.629], [3.777, 1.78, 0.629], [2.518, 6.231, 0.629], [1.259, 5.341, 0.629], [0.0, 2.67, 0.629], [1.259, 1.78, 0.629], [0.0, 6.231, 0.629], [0.0, 0.0, 1.888], [3.777, 4.451, 1.888], [0.0, 3.561, 1.888], [3.777, 0.89, 1.888], [2.518, 0.0, 1.888], [1.259, 4.451, 1.888], [2.518, 3.561, 1.888], [1.259, 0.89, 1.888], [1.259, 1.78, 3.147], [0.0, 6.231, 3.147], [1.259, 5.341, 3.147], [0.0, 2.67, 3.147], [3.777, 1.78, 3.147], [2.518, 6.231, 3.147], [3.777, 5.341, 3.147], [2.518, 2.67, 3.147], [3.781, 0.89, 4.4], [1.259, 0.896, 4.403], [2.519, 0.003, 4.408], [2.518, 3.56, 4.41], [5.036, 3.563, 4.408], [1.26, 4.453, 4.408], [5.039, -0.002, 4.412], [3.776, 4.452, 4.408], [1.263, 1.784, 5.656], [3.779, 1.78, 5.651], [0.001, 2.672, 5.671], [2.522, 2.674, 5.676], [2.521, 6.231, 5.674], [5.036, 6.227, 5.677], [3.778, 5.338, 5.668], [1.262, 5.34, 5.665], [3.78, 0.896, 6.9], [1.263, 0.898, 6.898], [5.04, 7.129, 6.938], [3.781, 4.456, 6.928], [1.26, 4.452, 6.921], [2.52, 7.129, 6.938], [2.522, 3.57, 6.947], [5.036, 3.565, 6.946], [3.784, 1.773, 8.137], [1.266, 1.787, 8.13], [1.263, 5.333, 8.16], [3.78, 5.351, 8.169], [2.531, 2.656, 8.223], [5.037, 2.656, 8.226], [0.011, 6.209, 8.222], [2.515, 6.209, 8.221], [1.267, 0.89, 9.319], [3.784, 0.855, 9.328], [3.782, 4.492, 9.405], [1.265, 4.466, 9.406], [0.024, 0.048, 9.467], [2.51, 0.048, 9.467], [5.03, 3.634, 9.498], [2.534, 3.632, 9.497], [1.268, 1.778, 10.333], [3.784, 1.715, 10.351], [1.266, 5.303, 10.423], [3.786, 5.315, 10.466], [0.027, 7.034, 10.969], [2.509, 7.033, 10.97], [5.019, 3.43, 10.971], [2.547, 3.429, 10.971], [0.013, 1.662, 11.89], [2.521, 1.661, 11.891], [1.268, 5.915, 12.286], [3.785, 4.478, 12.271], [3.784, 6.9, 13.497], [1.266, 3.506, 13.51], [1.266, 0.641, 14.264], [3.784, 2.622, 14.292], [5.039, 5.2, 15.184], [2.528, 5.201, 15.184], [1.266, 2.505, 15.976], [3.783, 0.77, 15.979], [1.266, 6.996, 16.884], [3.783, 3.4, 16.889], [3.783, 6.078, 17.7], [1.266, 4.31, 17.698], [5.043, 1.634, 18.587], [2.524, 1.634, 18.587], [1.265, 6.081, 19.476], [3.783, 4.312, 19.473], [1.265, 3.394, 20.29], [3.783, 6.99, 20.284], [3.783, 2.5, 21.194], [1.265, 0.765, 21.197], [5.039, 5.191, 21.989], [2.527, 5.191, 21.989]]}}], "run_times": ["structure search with the learned potential PET-MAD (178 atoms): 771 s on 16 vCPUs (Intel Xeon).", "r²SCAN relaxation in our DFT code (178 atoms): 354 s on 16 vCPUs (AMD EPYC).", "r²SCAN single point in our DFT code (178 atoms): 442 s on 16 vCPUs (AMD EPYC)."]}